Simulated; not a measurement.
{"material": "Ru2P", "space_group": "Pnma (62)", "method": "Plane-wave PAW DFT in our DFT code, on a perfect, fully ordered crystal, which may really be disordered, or stable only at another pressure or temperature. The main method, r²SCAN, relaxed it at 0 K within its space group, and searched its primitive cell for a lower electronic or magnetic state. Its Fermi surface is in r²SCAN, PBEsol, LAK (the meta-GGA of Lebeda, Aschebrock and Kümmel), HSE06 and r²SCAN with spin–orbit coupling, all from that structure and any moments, with no further search. Spin–orbit coupling is left out unless it's named. The interpolated bands were cut into sheets at a row of energies, for a thermal mean at 295 K, and Chambers's formula was summed over the electrons' semiclassical orbits on them, without magnetic breakdown. Except in any section on phonons, the scattering isn't calculated. Every state is assumed to have either the same mean free path λ or the same relaxation time, whose size then cancels from the weak-field Hall coefficient. In PBEsol and r²SCAN with spin–orbit coupling the sheets are the program's coarser ones, since the run with the usual ones failed. The Hall tensors for assumed scattering in PBEsol and r²SCAN with spin–orbit coupling, at 295 K, and any bands' parts of them, come instead from further runs, in which our own code summed the weak-field limit of Chambers's formula over the sheets' triangles, with no orbits. Those sheets were cut at the usual accuracy, though in r²SCAN with spin–orbit coupling without the program's optional refinement.", "definitions": "The Hall tensor R is that of E = (R B) × J, and is negative for electrons. Its mean is a third of its trace. The Hall density is 1/|eR|, from that mean, and counts the carriers only for a single round pocket. ρλ is the resistivity times an equal path, and its mean is that of the mean conductivity. The Hall mobility is the size of the mean R over the mean resistivity, so in an anisotropic metal it mixes directions. It's left out where the anisotropy is extreme, or puts it above the mobility for every choice of axes. The ballistic conductance is per area of the named plane. x lies along a, y in the plane of a and b, and z at right angles to both.", "tests": "Our tests, as shares of a Hall tensor's largest component (or of 0.5e-10 m³/C, if that is more), for assumed scattering: in the main method, finer meshes and sheets moved about 4,000 metals' tensors at 0 K by a median 0.3%, about one in 100 by over 10%, and the worst by 56%. Our own sum over the triangles stands in for the orbits where the usual sheets failed, where ρλ differs over tenfold between directions, or where the tensors at 0 and 295 K lie very far apart. In PBEsol, VASP with BoltzTraP2 repeated 131 cells of up to 8 atoms within a median 2.5% for equal paths and 5% for equal times, though a tenth were over about 20% off, and the worst 73%. The finer settings moved the mean transverse magnetoresistance at 100 T nm by a median 0.3% of itself and up to 20%, where it's over 0.001%. HSE06's k-mesh is twice as coarse as the others', and neither it nor the phonons' meshes were tested.", "lab_check": "Our Hall coefficients missed their lab check, which was fixed beforehand for equal paths. In 15 nonmagnetic compounds at room temperature, two of them silicides and none an aluminide, the main method's differed from the measured ones by a median 59%, with one sign wrong, and 5 of 14 elements' signs were wrong too. For equal times the compounds' differed by 57%, with no sign wrong. With the phonons' own scattering they differed by 39%, with no sign wrong, in the 14 that gave a value. Most of the measurements are of films or were read off figures, and three doubtful ones were left out. Other studies of three of our worst misses, which we looked for only afterwards, differ from those used by up to tenfold and lie nearer to ours, so these figures may overstate our errors up to twofold.", "series": ["Crystals in Pnma with 4 P and 4+4 X in the primitive cell: Hall coefficients"], "doubts": ["Some of these results are doubtful; see the notes after them."], "with_the_phonons'_scattering": "Its phonons weren't calculated, so its stability is unchecked too.", "Hall_coefficient_at_295_K_for_assumed_scattering_1e-10_m3_C": {"r²SCAN": {"equal_mean_free_paths": {"field along a": 2.38, "field along b": -5.49, "field along c": -0.289, "mean": -1.13}, "equal_relaxation_times": {"field along a": -5.15, "field along b": -10.3, "field along c": -5.43, "mean": -6.96}}, "PBEsol": {"equal_mean_free_paths": {"field along a": 1.18, "field along b": -6.57, "field along c": 0.6, "mean": -1.6}, "equal_relaxation_times": {"field along a": -4.08, "field along b": -10.0, "field along c": -3.42, "mean": -5.84}}, "LAK": {"equal_mean_free_paths": {"field along a": 3.69, "field along b": -2.61, "field along c": -1.28, "mean": -0.064}, "equal_relaxation_times": {"field along a": -5.5, "field along b": -7.36, "field along c": -6.97, "mean": -6.61}}, "HSE06": {"equal_mean_free_paths": {"field along a": 3.14, "field along b": 3.15, "field along c": -4.9, "mean": 0.464}, "equal_relaxation_times": {"field along a": -3.97, "field along b": -0.515, "field along c": -8.39, "mean": -4.29}}, "r²SCAN with spin–orbit coupling": {"equal_mean_free_paths": {"field along a": 1.94, "field along b": -6.8, "field along c": -0.824, "mean": -1.9}, "equal_relaxation_times": {"field along a": -5.68, "field along b": -11.7, "field along c": -5.91, "mean": -7.78}}}, "its_mean_for_equal_paths": {"sign": "The methods disagree on its sign.", "range_across_methods_1e-10_m3_C": 2.36, "as_percent_of_their_mean_size": 230.0, "equal_times_give_the_opposite_sign_in": ["HSE06"]}, "from_that_mean": {"r²SCAN": {"sign": "as of electrons", "Hall_density_1e22_per_cm3": 5.52, "Hall_density_per_atom": 0.725, "Hall_mobility_for_each_nm_of_path_cm2_V_s": 0.541}, "PBEsol": {"sign": "as of electrons", "Hall_density_1e22_per_cm3": 3.91, "Hall_density_per_atom": 0.514, "Hall_mobility_for_each_nm_of_path_cm2_V_s": 0.832}, "r²SCAN with spin–orbit coupling": {"sign": "as of electrons", "Hall_density_1e22_per_cm3": 3.29, "Hall_density_per_atom": 0.433, "Hall_mobility_for_each_nm_of_path_cm2_V_s": 0.835}}, "by_band_in_r²SCAN_for_equal_paths": {"about": "The bands near the Fermi level, upwards in energy, but for those with next to no part. Two that a screw axis sticks together on a face of the zone count as one.", "bands": [{"percent_of_the_conductivity": 50.9, "part_of_the_mean_Hall_coefficient_1e-10_m3_C": 6.72}, {"percent_of_the_conductivity": 49.1, "part_of_the_mean_Hall_coefficient_1e-10_m3_C": -7.85}]}, "magnetoresistance": {"about": "The rise of the resistivity in a field, in % and to no finer than 0.001, for equal paths. It depends only on the field times the path. A mean is over fields and currents along x, y and z. These values have no lab check.", "transverse_mean": {"r²SCAN": {"100 T nm": 2.9, "1000 T nm": 68.0}, "PBEsol": {"100 T nm": 2.7, "1000 T nm": 62.0}, "LAK": {"100 T nm": 2.9, "1000 T nm": 71.0}, "HSE06": {"100 T nm": 2.6, "1000 T nm": 75.0}, "r²SCAN with spin–orbit coupling": {"100 T nm": 2.8, "1000 T nm": 68.0}}, "longitudinal_mean": {"r²SCAN": {"100 T nm": 1.4, "1000 T nm": 20.0}, "PBEsol": {"100 T nm": 1.2, "1000 T nm": 20.0}, "LAK": {"100 T nm": 1.4, "1000 T nm": 19.0}, "HSE06": {"100 T nm": 1.2, "1000 T nm": 18.0}, "r²SCAN with spin–orbit coupling": {"100 T nm": 0.99, "1000 T nm": 15.0}}, "in_r²SCAN_at_100_T_nm": {"field along x": {"current along x": 1.0, "current along y": 2.3, "current along z": 3.3}, "field along y": {"current along x": 2.5, "current along y": 1.7, "current along z": 3.5}, "field along z": {"current along x": 2.5, "current along y": 3.1, "current along z": 1.4}}}, "Fermi_surface": {"r²SCAN": {"rho_lambda_1e-16_ohm_m2": {"along a": 18.1, "along b": 22.6, "along c": 22.7, "mean": 20.9}, "mean_speed_1e5_m_s": 2.11, "ballistic_conductance_1e15_S_m2": {"(001)": 0.348, "(100)": 0.394, "(010)": 0.348, "(110)": 0.359, "(101)": 0.369, "(011)": 0.337, "(111)": 0.354}}, "PBEsol": {"rho_lambda_1e-16_ohm_m2": {"along a": 16.6, "along b": 19.9, "along c": 21.8, "mean": 19.2}, "mean_speed_1e5_m_s": 1.93, "ballistic_conductance_1e15_S_m2": {"(001)": 0.362, "(100)": 0.427, "(010)": 0.382, "(110)": 0.397, "(101)": 0.396, "(011)": 0.375, "(111)": 0.391}}, "LAK": {"rho_lambda_1e-16_ohm_m2": {"along a": 18.6, "along b": 27.5, "along c": 23.0, "mean": 22.5}, "mean_speed_1e5_m_s": 2.27, "ballistic_conductance_1e15_S_m2": {"(001)": 0.339, "(100)": 0.378, "(010)": 0.307, "(110)": 0.322, "(101)": 0.355, "(011)": 0.298, "(111)": 0.32}}, "HSE06": {"rho_lambda_1e-16_ohm_m2": {"along a": 21.6, "along b": 43.0, "along c": 25.0, "mean": 27.4}, "mean_speed_1e5_m_s": 3.13, "ballistic_conductance_1e15_S_m2": {"(001)": 0.298, "(100)": 0.322, "(010)": 0.219, "(110)": 0.246, "(101)": 0.305, "(011)": 0.226, "(111)": 0.251}}, "r²SCAN with spin–orbit coupling": {"rho_lambda_1e-16_ohm_m2": {"along a": 19.6, "along b": 24.4, "along c": 24.8, "mean": 22.7}, "mean_speed_1e5_m_s": 1.98, "ballistic_conductance_1e15_S_m2": {"(001)": 0.319, "(100)": 0.361, "(010)": 0.319, "(110)": 0.331, "(101)": 0.338, "(011)": 0.311, "(111)": 0.327}}}, "at_0_K": {"Hall_coefficient_1e-10_m3_C": {"r²SCAN": {"equal_mean_free_paths": {"field along a": 3.35, "field along b": -5.49, "field along c": 0.92, "mean": -0.407}, "equal_relaxation_times": {"field along a": -4.46, "field along b": -12.8, "field along c": -5.37, "mean": -7.55}}}, "largest_change_of_a_component_with_finer_meshes_and_sheets_in_r²SCAN": {"equal_mean_free_paths": {"1e-10_m3_C": 0.001, "percent_of_the_largest_component": 0.0}, "equal_relaxation_times": {"1e-10_m3_C": 0.031, "percent_of_the_largest_component": 0.2}}}, "copper_calculated_likewise": {"Hall_coefficient_at_295_K_1e-10_m3_C": {"with_the_phonons'_scattering": {"r²SCAN": -0.399, "PBEsol": -0.389, "RPBE": -0.477}, "equal_mean_free_paths": {"r²SCAN": -0.357, "PBEsol": -0.358, "LAK": -0.35, "HSE06": -0.375}, "equal_relaxation_times": {"r²SCAN": -0.452, "PBEsol": -0.453, "LAK": -0.444, "HSE06": -0.472}}, "transverse_magnetoresistance_at_100_T_nm_percent": {"r²SCAN": 0.027, "PBEsol": 0.027, "LAK": 0.027, "HSE06": 0.028}}, "structure_in_r²SCAN": {"conventional_cell": {"lengths_A": [5.8522, 3.8607, 6.9776], "angles_deg": [90.0, 90.0, 90.0]}, "primitive_vectors_A": [[5.8522, 0.0, 0.0], [0.0, 3.8607, 0.0], [0.0, 0.0, 6.9776]], "fractional_sites": [["Ru", 0.014, 0.25, 0.1506], ["Ru", 0.486, 0.75, 0.6506], ["Ru", 0.986, 0.75, 0.8494], ["Ru", 0.514, 0.25, 0.3494], ["Ru", 0.1387, 0.25, 0.5784], ["Ru", 0.3613, 0.75, 0.0784], ["Ru", 0.8613, 0.75, 0.4216], ["Ru", 0.6387, 0.25, 0.9216], ["P", 0.2506, 0.25, 0.8891], ["P", 0.2494, 0.75, 0.3891], ["P", 0.7494, 0.75, 0.1109], ["P", 0.7506, 0.25, 0.6109]]}, "notes_on_the_results": {"doubts": ["In HSE06 the program warned of a possible lower state, with a gap or unpaired spins, though true metals can get that warning too. None was searched for.", "For a field along at least one axis, the Hall coefficient's sign depends on the scattering.", "In r²SCAN its bands' parts of the mean Hall coefficient for equal paths nearly cancel, so unequal scattering could change even its sign."]}, "run_times": ["r²SCAN relaxation of the crystal, with a search for lower electronic states, in our DFT code (12 atoms): 305 s on 32 vCPUs (AMD EPYC 9755).", "r²SCAN Fermi sheets at 295 K, with their orbits in a magnetic field, in our DFT code (12 atoms): 592 s on 16 vCPUs (Intel Xeon).", "r²SCAN Fermi sheets at 0 K, with their orbits in a magnetic field, in our DFT code, 2 runs (12 atoms): 18 to 40 s each on 16 vCPUs (AMD EPYC 9R45).", "PBEsol Fermi sheets at 295 K, with their orbits in a magnetic field, in our DFT code, in which at least one calculation stopped for want of memory: 71 s on 16 vCPUs (AMD EPYC).", "PBEsol Fermi sheets at 295 K, with their orbits in a magnetic field, in our DFT code (12 atoms): 44 s on 16 vCPUs (Intel Xeon).", "LAK Fermi sheets at 295 K, with their orbits in a magnetic field, in our DFT code (12 atoms): 236 s on 16 vCPUs (AMD EPYC).", "HSE06 Fermi sheets at 295 K, with their orbits in a magnetic field, in our DFT code (12 atoms): 222 s on 16 vCPUs (AMD EPYC).", "r²SCAN with spin–orbit coupling Fermi sheets at 295 K, with their orbits in a magnetic field, in our DFT code, in which at least one calculation stopped for want of memory: 242 s on 16 vCPUs (Intel Xeon).", "r²SCAN with spin–orbit coupling Fermi sheets at 295 K, with their orbits in a magnetic field, in our DFT code (12 atoms): 118 s on 16 vCPUs (AMD EPYC 9755).", "PBEsol Fermi sheets at 295 K, for the sum over their triangles, in our DFT code, 2 runs (12 atoms): 40 to 154 s each on 16 vCPUs (AMD EPYC).", "r²SCAN with spin–orbit coupling Fermi sheets at 295 K, for the sum over their triangles, in our DFT code (12 atoms): 238 s on 16 vCPUs (Intel Xeon)."]}